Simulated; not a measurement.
{"fragment": "MoOCl4", "formula": "MoOCl4", "covered_by": "I*, 7 in the cell, or 5.6 a nm²", "face": "tetragonal MoSi₂(112)", "about": "Part of a network of reactions for the thermal atomic layer deposition of MoSi2 on itself. The slab was cut from the crystal at rev-vdW-DF2's lattice (a = 3.215, c = 7.867 Å), and is 8.3 Å thick, with its lowest 57% of atoms held and Si outermost. In rev-vdW-DF2 it had the lowest surface energy of 19 endings of 9 low-index faces that aren't polar, each in its smallest cell, at chemical potentials midway between those of the film's equilibria with its two neighbouring solids. In rev-vdW-DF2's tests of this slab with Cl, CO and an adatom, a finer k-mesh than the energies' moved an energy of adsorption by up to 0.02 eV (1.8%), a wider cell (where the site was the same) by 0.03 eV (2.3%), and more held layers by 0.09 eV (7.4%), where the percentages are of those energies' mean size. Its outer atoms shift off their symmetric places, in patterns that lie within 0.02 eV a cell of one another. The film is taken to be this form of the crystal, though it may grow in another, or be amorphous.", "method": "Plane-wave PAW DFT in our DFT code. rev-vdW-DF2 made the structures and vibrations, from starts that learned potentials proposed, and r²SCAN+rVV10, optB88-vdW and RPBE are single points on those structures. optB88-vdW is close kin to rev-vdW-DF2, so their agreement shows little. RPBE has no dispersion, so it binds large fragments too weakly, to the slab and to each other. A star marks what is adsorbed. Energies are electronic, with no zero-point energy unless they say so. PET-MAD ran with D3 dispersion. The slab is Mo24Si60, with its lowest 48 atoms held, in a cell of 1.24 nm² by 30 Å, with a dipole correction. Its k-mesh is 2×2 shifted for structures and 3×3 for energies, which are extrapolated from a Gaussian smearing of 0.2 eV. Each energy had a search for lower electronic states. rev-vdW-DF2's also tested for a magnet, and the other methods have spin only where it found one. In a bond or a structure the slab's atoms are marked (s) and the layer's (l), and z is from the slab's highest atom under the layer alone. Atoms count as bonded within 1.22 times the sum of their covalent radii plus 0.1 Å, and hollows of different stacking aren't told apart. Wavenumbers are with the slab held still, so by the reduced mass the stretch of a bond to one of its atoms is too low, by up to about half where that atom is much the lighter. The layer is held still too, so the stretch of a heavy atom's bond to one of its light atoms can be several times too low. The layer's copies are spectators, and whatever the equation names is added to them. Every structure has that same count, which stay whole on the slab but are arranged anew, and its energy is taken against the layer alone, as its own search arranged it, which needn't be the lowest way. What is added can squeeze the spectators into the rest of a small cell, which can cost more than on a wide face at this coverage. Only a metal atom that is added, bare or in a complex, may bond to spectators, and not if one of its ligands is their like. Any other bond to one counts as another species, and so as another step. Whether such a layer would form, or last at a process's temperature, isn't tested here.", "the_layer_alone_in_rev-vdW-DF2": {"copies_by_their_bonds": {"I to 1 Si": 6, "I to 1 Mo and 2 Si": 1}, "it_rebuilds_the_face": "It moves atoms of the slab by up to about 1.0 Å."}, "known_errors": ["Against 9 binding energies of H, O and small molecules on Ru, Rh and Ir, derived from measurements, the mean absolute error was 0.33 eV (29% of the mean size) in rev-vdW-DF2, 0.49 (43%) in r²SCAN+rVV10, 0.33 (29%) in optB88-vdW and 0.29 (25%) in RPBE. In rev-vdW-DF2, all of them were too strong. RPBE's error is mostly that of NH₃ and two alkanes, which it binds too weakly or not at all. In rev-vdW-DF2, 7 differences between them of over 0.2 eV (0.61 on average) were 25% off, and 100% had the right sign. So rev-vdW-DF2 missed our pass mark (0.2 eV and 25%, with differences under 50% off and 85% right in sign). Trends between faces are barely tested. No measured case had a halogen, a precursor or a large ligand, or was on Mo or a compound.", "In all 26 whole reactions that were checked against tabulated enthalpies (of metal halides, carbonyls and RuO₄), all four methods put the way from the gaseous precursor to the film too far uphill, by a mean 1.6 to 1.9 eV a molecule (47% to 57% of the mean size). Their spread doesn't show this error, and how it's shared among the steps is unknown.", "That check is of clean faces. Among spectators only two values were checked, water's binding among O on Ru and CO's barrier to burning among O on Rh (with 0.44 of a layer, against the measured 0.5), and the mean absolute error was 0.18 eV (20% of the mean size) in rev-vdW-DF2, 0.33 (37%) in r²SCAN+rVV10, 0.18 (21%) in optB88-vdW and 0.27 (30%) in RPBE. These are too few for a pass.", "A lower arrangement may exist. A fragment that is no step's reactant has seldom had such a start.", "Of 161 random states and tops on covered faces, a search twice as long from another seed found one lower by over 0.1 eV for 29 (18%), by 1.12 eV at most, and only a higher one for 25. It found one for 1 of the 2 that had none.", "In 14 random cases with no spin in the narrower cells, VASP's r²SCAN+rVV10 gave the saddles' heights over their two ends within 0.008 eV of this program's on average (1.0% of their mean size), and 0.04 eV at worst."], "search": "The learned potential PET-MAD relaxed 112 starts, and then 96 changes to the lowest. The starts brought the free molecule down onto the layer or into a hole in it, or took its poses from the clean face, so a lower form may lie behind a barrier. Some were set aside, as one of the slab's atoms left its site (15 starts); two spectators came within bonding distance (14 starts); it broke up (5 starts); a spectator rose out of contact with the slab (1 start). Another learned potential relaxed the lowest again. DFT relaxed 7 of the proposed structures.", "reaction": "MoOCl4(g) → MoOCl4*", "its_energy_eV": {"covered": {"rev-vdW-DF2": -1.36, "r²SCAN+rVV10": -1.93, "optB88-vdW": -1.52, "RPBE": 0.75, "range": "2.68 eV, 193% of their mean size (0.57 eV without RPBE)", "signs": "differ, but only by RPBE's"}, "clean": {"rev-vdW-DF2": -2.91, "r²SCAN+rVV10": -3.27, "optB88-vdW": -2.97, "RPBE": -1.55}}, "rise_from_the_clean_face_eV": {"rev-vdW-DF2": 1.55, "r²SCAN+rVV10": 1.34, "optB88-vdW": 1.45, "RPBE": 2.3, "range": "0.96 eV, 58% of their mean size (0.21 eV without RPBE)", "signs": "agree"}, "entrance": {"about": "A rough estimate of what it costs to get through the layer. PET-MAD pressed the molecule through the layer onto the slab and lifted it off in several ways, and DFT relaxed only the highest point of the lowest one or two, with the height of its centre held and springs that keep its bonds from stretching far, which can raise it. A point whose layer then moved by over 0.8 Å is passed over, so the easiest way in may be lower. It lay 2.4 Å from the slab. That is no saddle, it includes any rearranging of the layer, and the factor has no entropy. In rev-vdW-DF2 it takes 0.5 eV/Å to hold it there, so it's on a steep slope, and the top lies elsewhere. The layer moved by up to 0.5 Å in that relaxation, so a point further in may lie higher.", "above_the_free_molecule_eV": {"r²SCAN+rVV10": 0.25, "optB88-vdW": 0.42, "RPBE": 3.14, "signs": "agree"}, "°C": [200, 300, 400], "log10_Boltzmann_factor": {"rev-vdW-DF2": [-4.6, -3.8, -3.2], "r²SCAN+rVV10": [-2.6, -2.2, -1.9], "optB88-vdW": [-4.4, -3.7, -3.1], "RPBE": [-33.5, -27.6, -23.5], "range": [30.9, 25.4, 21.6], "range_without_RPBE": [2.0, 1.6, 1.3]}}, "in_rev-vdW-DF2": {"bonded": "Cl to 1 Si; O to 1 Si; Mo to a spectator's I", "bonded_on_the_clean_face": "Mo to 1 Mo and 1 Si; Cl to 1 Si (×3)", "bonds_to_the_slab_Å": {"Cl2–Si(s)": [2.21], "O6–Si(s)": [1.67]}, "own_bonds_Å": {"Mo1–Cl2": 2.71, "Mo1–Cl3": 2.27, "Mo1–Cl4": 2.28, "Mo1–Cl5": 2.3, "Mo1–O6": 1.87}, "bader_charge_e": -1.47, "bader_charges_e": {"Mo1": 1.87, "Cl2": -0.7, "Cl3": -0.44, "Cl4": -0.45, "Cl5": -0.47, "O6": -1.29}, "work_function_eV": {"the_layer_alone": 5.22, "with_it": 5.45}, "moment_of_the_cell_μB": 1.52, "to_the_nearest_spectators_Å": ["Mo1–I(l) 3.06", "Cl4–I(l) 3.53", "Cl3–I(l) 3.72"], "structure_Å": "Mo1 0.00 0.00 3.05; Cl2 2.42 -0.30 1.88; Cl3 -2.01 0.32 4.06; Cl4 0.43 -1.97 4.11; Cl5 1.17 1.47 4.38; O6 -0.66 -0.46 1.37; Si(s) 2.88 0.06 -0.25; Si(s) -0.84 -0.12 -0.26; I(l) 0.25 2.50 1.32; I(l) 0.86 -3.65 1.03; I(l) -3.97 2.93 2.27"}, "notes": ["MoOCl4* is bound differently on the clean face (Mo to 1 Mo and 1 Si; Cl to 1 Si (×3)), so the two faces' values are of unlike states."], "doubts": ["Some of these results are doubtful; see the notes after them."], "notes_on_the_results": {"doubts": ["MoOCl4*, with the layer, moves an atom of the slab by about 1.1 Å, so it doesn't simply lie on the face as that was cut.", "MoOCl4* on the clean face moves distant atoms of the slab by up to 0.46 Å, so its energy may include a change of the face itself.", "On PET-MAD 17 of 64 starts of MoOCl4* on the clean face broke up, so it may split as it lands. Its state is only the lowest that stayed whole."]}, "run_times": ["a search for a fragment's layers with the learned potential PET-MAD (102 atoms): 2,400 s on 16 vCPUs (AMD EPYC).", "anneals by molecular dynamics, and relaxations with a learned potential, and not DFT (91 atoms): 99 s on one shared H100.", "relaxations with a learned potential, and not DFT, 2 runs (91 to 97 atoms): 1 to 2 s each on one shared H100.", "rev-vdW-DF2 relaxation of a slab in our DFT code, 12 runs (91 to 97 atoms): 82 to 1,203 s each on 16 vCPUs (AMD EPYC, Intel Xeon).", "rev-vdW-DF2 single point on a slab in our DFT code, with a search for lower electronic states, 7 runs (91 to 97 atoms): 32 to 695 s each on 16 vCPUs (AMD EPYC, Intel Xeon).", "a search for a fragment's poses with the learned potential PET-MAD (90 atoms): 503 s on 16 vCPUs (AMD EPYC).", "a search for a fragment's poses among spectators with the learned potential PET-MAD (97 atoms): 2,454 s on 16 vCPUs (Intel Xeon).", "r²SCAN+rVV10 single point on a slab in our DFT code, with a search for lower electronic states, 4 runs (91 to 97 atoms): 152 to 549 s each on 16 vCPUs (AMD EPYC, Intel Xeon).", "optB88-vdW single point on a slab in our DFT code, with a search for lower electronic states, 4 runs (91 to 97 atoms): 70 to 414 s each on 16 vCPUs (AMD EPYC, Intel Xeon).", "RPBE single point on a slab in our DFT code, with a search for lower electronic states, 4 runs (91 to 97 atoms): 62 to 569 s each on 16 vCPUs (Intel Xeon).", "rev-vdW-DF2 force constants of an adsorbate by finite differences in our DFT code (97 atoms): 1,344 s on 16 vCPUs (Intel Xeon).", "rev-vdW-DF2 relaxation with a molecule's height held in our DFT code, with the learned potential PET-MAD choosing the steps, 2 runs (97 atoms): 352 to 382 s each on 16 vCPUs (AMD EPYC, Intel Xeon)."]}